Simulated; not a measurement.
{"pair": "V–In", "atomic_numbers": [23, 49], "series": ["Short-range repulsion between V and another atom", "Short-range repulsion between In and another atom"], "about": "The energy of two neutral atoms as they're pushed together, over that of the separate atoms in the same method. It sets how an ion scatters and slows in plasma etching, sputtering and implantation. Each value is that of the lowest electronic state found with the nuclei at rest. A real collision can be too fast to stay in that state, and can eject electrons, and in a solid the neighbours change the last few eV.", "method": "All-electron calculations in PySCF, spin-unrestricted, with scalar relativity (spin-free X2C), Gaussian nuclei, density fitting and no spin–orbit coupling. The basis is Dyall's uncontracted all-electron triple-zeta one, to which we added even-tempered diffuse functions, and d and f functions in its gaps. It has no counterpoise correction. Of the functionals, r²SCAN is the main one, and only ωB97M-V has a term for dispersion.", "search": "At each distance r²SCAN searched the spins and the numbers of filled σ, π, δ and φ orbitals, in the like double-zeta basis, with real orbitals and the symmetry C2v. It moved one electron at a time, tried the neighbouring distances' configurations and orbitals, and tried opposite spins on the two atoms. The other methods ranked up to twelve of its configurations within 2 eV of its lowest, in that basis. Its own lowest few and each of theirs were then run in the triple-zeta basis, where each method gives its lowest. They all start from r²SCAN's orbitals, so they can miss a state that it puts higher or lacks, as where Hartree–Fock would part the two spins further, or slide into another of the same symmetry. No solution's stability was tested, so one may be a saddle point, and too high. For each free atom, up to eight within 2 eV were run in every method. A d-block atom was also run from every high-spin filling of its s and d orbitals, and of their hybrids. Under about 100 eV, Hartree–Fock then made a like search of its own for the pair, and gives the lower of its two results. MP2 and CCSD(T) weren't run on that search's states.", "correlated_methods": "CCSD(T) is unrestricted MP2 in the triple-zeta basis, plus the difference between CCSD(T) and MP2 in the double-zeta one, without its highest empty orbitals. For the pair it's the lowest over the configurations that are lowest in r²SCAN, ωB97M-V or MP2. A run with an amplitude over 0.6 has broken down, and isn't counted, for the pair or for an atom. CCSD(T) also needs the same Hartree–Fock determinant in both bases. So under 100 eV it isn't given where a jump in the difference between their MP2 correlation energies suggests otherwise, as at about 0.2% of points. MP2 and CCSD(T) correlate the outer 34 of the 72 electrons, and are given only at distances where a gap still lies between those and the rest. In MP2 tests of four heavy pairs that freeze shallow shells, that raised the repulsion by up to 4% at 20 to 110 eV, and by up to 16% at a few eV.", "formulas": "ZBL, Kr–C and Molière aren't calculations of this pair. They're the general screened Coulomb formulas that simulators of sputtering and implantation use, with the last two on Firsov's screening length, as in SDTrimSP's manual (Mutzke et al., report IPP 2019-02).", "numerical_checks": "A sample of 89 pairs was searched again, about twice as widely. Atoms with open d shells are the hardest to search, and there is one such atom in 39 of those pairs, and two in 14. Of the sample's 1845 distances, the second search was over 0.05 eV lower at 5 (at worst by 0.08 eV, for Mg–La at 2.2 Å, or 4% of its energy of 2.11 eV), and the first at 4 (at worst by 0.12 eV, for Br–Zr at 2 Å, or 7.1% of its energy of -1.67 eV). At 24 test geometries of 12 pairs, a much finer grid, exact integrals on the same density, and dropping fewer nearly dependent functions each moved r²SCAN's repulsion by at most 0.004 eV, and at most 0.7%.", "lab_check": "This sort of pair hasn't been checked against measurements, which we have only for pairs of noble gases. Pairs of noble gases missed our check against 26 curves of 14 pairs, which were fitted to the scattering of fast beams between 1954 and 1974, and mostly come from one review (Leonas, Sov. Phys. Usp. 15, 266 (1973)). At the middles of those curves, from 0.4 to 78 eV, r²SCAN's closest approach is off by a mean 5.4% (the mark was 5%, the signed mean is +3.7% and the worst 13%), CCSD(T)'s by 5.4% and the ZBL formula's by 9.7%. In its changes between pairs, of a mean 0.61 Å, r²SCAN is off by 21% (the mark was a third), with the right sign in 219 of the 222 over 0.1 Å.", "doubts": ["CCSD(T) puts the free V atom's configuration that is lowest in r²SCAN 0.3 eV over another. So the two methods' curves end in unlike atoms, and r²SCAN's last few eV are less sure, as are the formulas' errors against them.", "Some of these results are doubtful; see the notes after them."], "free_atoms_in_r²SCAN": {"V": {"spin": 5, "highest_filled_level_eV": -2.8, "spin_in_other_methods": {"ωB97M-V": 3, "Hartree–Fock": 3, "CCSD(T)": 3}}, "In": {"spin": 1, "highest_filled_level_eV": -3.06}}, "energies_eV": [{"distance_Å": 0.25, "r²SCAN": 11466.3, "LDA": 11438.8, "PBE0": 11460.5, "ωB97M-V": 11466.5, "Hartree–Fock": 11483.2, "ZBL": 11474.8, "Kr–C": 11142.3, "Molière": 11204.7}, {"distance_Å": 0.3, "r²SCAN": 7400.4, "LDA": 7379.8, "PBE0": 7396.0, "ωB97M-V": 7400.3, "Hartree–Fock": 7410.9, "MP2": 7404.8, "CCSD(T)": 7406.1, "ZBL": 7415.4, "Kr–C": 7235.9, "Molière": 7551.9}, {"distance_Å": 0.35, "r²SCAN": 4981.9, "LDA": 4965.2, "PBE0": 4978.6, "ωB97M-V": 4982.0, "Hartree–Fock": 4990.4, "MP2": 4984.8, "CCSD(T)": 4986.1, "ZBL": 5003.8, "Kr–C": 4894.8, "Molière": 5325.5}, {"distance_Å": 0.4, "r²SCAN": 3484.3, "LDA": 3469.9, "PBE0": 3481.7, "ωB97M-V": 3484.6, "Hartree–Fock": 3492.2, "MP2": 3487.3, "CCSD(T)": 3488.3, "ZBL": 3492.5, "Kr–C": 3416.3, "Molière": 3876.2}, {"distance_Å": 0.45, "r²SCAN": 2516.5, "LDA": 2503.7, "PBE0": 2514.4, "ωB97M-V": 2516.9, "Hartree–Fock": 2524.3, "MP2": 2519.6, "CCSD(T)": 2520.5, "ZBL": 2504.6, "Kr–C": 2445.1, "Molière": 2886.2}, {"distance_Å": 0.5, "r²SCAN": 1868.6, "LDA": 1857.9, "PBE0": 1867.2, "ωB97M-V": 1869.6, "Hartree–Fock": 1876.3, "MP2": 1871.3, "CCSD(T)": 1872.8, "ZBL": 1836.4, "Kr–C": 1786.8, "Molière": 2185.4}, {"distance_Å": 0.6, "r²SCAN": 1035.3, "LDA": 1027.1, "PBE0": 1034.1, "ωB97M-V": 1036.0, "Hartree–Fock": 1042.1, "MP2": 1036.4, "CCSD(T)": 1037.8, "ZBL": 1039.9, "Kr–C": 1003.6, "Molière": 1298.1}, {"distance_Å": 0.7, "r²SCAN": 587.8, "LDA": 581.8, "PBE0": 587.2, "ωB97M-V": 588.7, "Hartree–Fock": 593.9, "MP2": 588.1, "CCSD(T)": 589.6, "ZBL": 620.5, "Kr–C": 593.8, "Molière": 796.4}, {"distance_Å": 0.8, "r²SCAN": 355.0, "LDA": 350.3, "PBE0": 354.7, "ωB97M-V": 355.9, "Hartree–Fock": 361.1, "MP2": 354.6, "CCSD(T)": 356.4, "ZBL": 384.9, "Kr–C": 365.4, "Molière": 499.6}, {"distance_Å": 0.9, "r²SCAN": 226.0, "LDA": 222.0, "PBE0": 225.9, "ωB97M-V": 226.7, "Hartree–Fock": 231.9, "MP2": 225.1, "CCSD(T)": 227.0, "ZBL": 246.1, "Kr–C": 231.5, "Molière": 318.6}, {"distance_Å": 1.0, "r²SCAN": 149.1, "LDA": 145.4, "PBE0": 149.0, "ωB97M-V": 149.5, "Hartree–Fock": 154.4, "MP2": 147.9, "CCSD(T)": 149.7, "ZBL": 161.3, "Kr–C": 149.9, "Molière": 205.7}, {"distance_Å": 1.1, "r²SCAN": 100.2, "LDA": 96.94, "PBE0": 100.3, "ωB97M-V": 100.6, "Hartree–Fock": 105.2, "MP2": 99.12, "CCSD(T)": 100.8, "ZBL": 107.9, "Kr–C": 98.73, "Molière": 134.2}, {"distance_Å": 1.2, "r²SCAN": 67.43, "LDA": 64.76, "PBE0": 67.73, "ωB97M-V": 68.19, "Hartree–Fock": 71.84, "MP2": 67.08, "CCSD(T)": 68.28, "ZBL": 73.63, "Kr–C": 65.88, "Molière": 88.29}, {"distance_Å": 1.3, "r²SCAN": 44.81, "LDA": 42.37, "PBE0": 45.19, "ωB97M-V": 45.51, "Hartree–Fock": 48.87, "MP2": 44.3, "CCSD(T)": 45.61, "ZBL": 51.08, "Kr–C": 44.41, "Molière": 58.48}, {"distance_Å": 1.4, "r²SCAN": 29.77, "LDA": 27.62, "PBE0": 30.2, "ωB97M-V": 30.54, "Hartree–Fock": 33.64, "MP2": 29.22, "CCSD(T)": 30.54, "ZBL": 36.0, "Kr–C": 30.18, "Molière": 38.97}, {"distance_Å": 1.5, "r²SCAN": 19.82, "LDA": 17.93, "PBE0": 20.28, "ωB97M-V": 20.57, "Hartree–Fock": 23.42, "MP2": 20.13, "CCSD(T)": 20.51, "ZBL": 25.73, "Kr–C": 20.65, "Molière": 26.1}, {"distance_Å": 1.6, "r²SCAN": 13.21, "LDA": 11.51, "PBE0": 13.62, "ωB97M-V": 13.9, "Hartree–Fock": 16.51, "MP2": 13.24, "CCSD(T)": 13.86, "ZBL": 18.63, "Kr–C": 14.21, "Molière": 17.56}, {"distance_Å": 1.8, "r²SCAN": 5.168, "LDA": 4.025, "PBE0": 5.549, "ωB97M-V": 5.884, "Hartree–Fock": 8.095, "MP2": 5.418, "CCSD(T)": 5.828, "ZBL": 10.12, "Kr–C": 6.811, "Molière": 8.039}, {"distance_Å": 2.0, "r²SCAN": 1.306, "LDA": 0.335, "PBE0": 1.675, "ωB97M-V": 2.022, "Hartree–Fock": 3.965, "MP2": 1.811, "CCSD(T)": 1.961, "ZBL": 5.717, "Kr–C": 3.311, "Molière": 3.726}, {"distance_Å": 2.2, "r²SCAN": -0.499, "LDA": -1.348, "PBE0": -0.131, "ωB97M-V": 0.241, "Hartree–Fock": 1.911, "MP2": 0.268, "CCSD(T)": 0.153, "ZBL": 3.332, "Kr–C": 1.626, "Molière": 1.744}, {"distance_Å": 2.4, "r²SCAN": -1.248, "LDA": -2.008, "PBE0": -0.868, "ωB97M-V": -0.731, "Hartree–Fock": 0.857, "MP2": -0.621, "CCSD(T)": -0.754, "ZBL": 1.991, "Kr–C": 0.806, "Molière": 0.823}], "closest_approach": {"about": "The turning point of a head-on collision with that energy in the centre-of-mass frame, by interpolating each method's energies.", "values": [{"energy_eV": 1, "distance_Å": {"r²SCAN": 2.025, "LDA": 1.95, "PBE0": 2.057, "ωB97M-V": 2.099, "Hartree–Fock": 2.363, "MP2": 2.089, "CCSD(T)": 2.089, "ZBL": 2.679, "Kr–C": 2.338, "Molière": 2.348}, "formulas'_errors_in_%_of_r²SCAN's_distance": {"ZBL": 32.3, "Kr–C": 15.5, "Molière": 16.0}, "of_the_methods_but_Hartree–Fock": {"spread_in_%_of_r²SCAN's_distance": 7.3, "against_ZBL": "all stop the atoms closer together"}}, {"energy_eV": 3, "distance_Å": {"r²SCAN": 1.894, "LDA": 1.843, "PBE0": 1.914, "ωB97M-V": 1.933, "Hartree–Fock": 2.078, "MP2": 1.914, "CCSD(T)": 1.93, "ZBL": 2.24, "Kr–C": 2.028, "Molière": 2.057}, "formulas'_errors_in_%_of_r²SCAN's_distance": {"ZBL": 18.3, "Kr–C": 7.1, "Molière": 8.6}, "of_the_methods_but_Hartree–Fock": {"spread_in_%_of_r²SCAN's_distance": 4.8, "against_ZBL": "all stop the atoms closer together"}}, {"energy_eV": 10, "distance_Å": {"r²SCAN": 1.664, "LDA": 1.63, "PBE0": 1.673, "ωB97M-V": 1.68, "Hartree–Fock": 1.741, "MP2": 1.665, "CCSD(T)": 1.679, "ZBL": 1.804, "Kr–C": 1.695, "Molière": 1.744}, "formulas'_errors_in_%_of_r²SCAN's_distance": {"ZBL": 8.4, "Kr–C": 1.9, "Molière": 4.8}, "of_the_methods_but_Hartree–Fock": {"spread_in_%_of_r²SCAN's_distance": 3.0, "against_ZBL": "all stop the atoms closer together"}}, {"energy_eV": 30, "distance_Å": {"r²SCAN": 1.398, "LDA": 1.381, "PBE0": 1.402, "ωB97M-V": 1.404, "Hartree–Fock": 1.431, "MP2": 1.393, "CCSD(T)": 1.404, "ZBL": 1.454, "Kr–C": 1.402, "Molière": 1.465}, "formulas'_errors_in_%_of_r²SCAN's_distance": {"ZBL": 4.0, "Kr–C": 0.2, "Molière": 4.8}, "of_the_methods_but_Hartree–Fock": {"spread_in_%_of_r²SCAN's_distance": 1.7, "against_ZBL": "all stop the atoms closer together"}}, {"energy_eV": 100, "distance_Å": {"r²SCAN": 1.101, "LDA": 1.092, "PBE0": 1.101, "ωB97M-V": 1.102, "Hartree–Fock": 1.113, "MP2": 1.098, "CCSD(T)": 1.102, "ZBL": 1.12, "Kr–C": 1.097, "Molière": 1.17}, "formulas'_errors_in_%_of_r²SCAN's_distance": {"ZBL": 1.7, "Kr–C": -0.3, "Molière": 6.3}, "of_the_methods_but_Hartree–Fock": {"spread_in_%_of_r²SCAN's_distance": 0.9, "against_ZBL": "all stop the atoms closer together"}}, {"energy_eV": 300, "distance_Å": {"r²SCAN": 0.836, "LDA": 0.833, "PBE0": 0.836, "ωB97M-V": 0.837, "Hartree–Fock": 0.841, "MP2": 0.836, "CCSD(T)": 0.837, "ZBL": 0.855, "Kr–C": 0.842, "Molière": 0.914}, "formulas'_errors_in_%_of_r²SCAN's_distance": {"ZBL": 2.2, "Kr–C": 0.8, "Molière": 9.3}, "of_the_methods_but_Hartree–Fock": {"spread_in_%_of_r²SCAN's_distance": 0.5, "against_ZBL": "all stop the atoms closer together"}}, {"energy_eV": 1000, "distance_Å": {"r²SCAN": 0.606, "LDA": 0.605, "PBE0": 0.606, "ωB97M-V": 0.606, "Hartree–Fock": 0.607, "MP2": 0.606, "CCSD(T)": 0.606, "ZBL": 0.607, "Kr–C": 0.601, "Molière": 0.653}, "formulas'_errors_in_%_of_r²SCAN's_distance": {"ZBL": 0.2, "Kr–C": -0.9, "Molière": 7.7}, "of_the_methods_but_Hartree–Fock": {"spread_in_%_of_r²SCAN's_distance": 0.3, "against_ZBL": "all stop the atoms closer together"}}, {"energy_eV": 3000, "distance_Å": {"r²SCAN": 0.4224, "LDA": 0.4217, "PBE0": 0.4223, "ωB97M-V": 0.4224, "Hartree–Fock": 0.4228, "MP2": 0.4226, "CCSD(T)": 0.4226, "ZBL": 0.4224, "Kr–C": 0.419, "Molière": 0.4433}, "formulas'_errors_in_%_of_r²SCAN's_distance": {"ZBL": 0.0, "Kr–C": -0.8, "Molière": 4.9}, "of_the_methods_but_Hartree–Fock": {"spread_in_%_of_r²SCAN's_distance": 0.2, "against_ZBL": "they disagree on the sign"}}]}, "momentum_transfer_cross_section": {"about": "The classical scattering integral of 1 − cos θ over the impact area, at that energy in the centre-of-mass frame, by our own quadrature. A calculated curve counts only where it's positive, so the pair's attraction is left out. The nuclear stopping is the energy that the moving atom loses to one at rest, integrated over the impact area, and so is that area times half its loss in a head-on collision. It's for the elements' mean masses, and leaves out electronic stopping.", "values": [{"energy_eV": 100, "area_Å²": {"r²SCAN": 4.47, "LDA": 4.4, "PBE0": 4.48, "ωB97M-V": 4.48, "MP2": 4.44, "CCSD(T)": 4.49, "ZBL": 4.61, "Kr–C": 4.4, "Molière": 4.94}, "formulas'_errors_in_%_of_r²SCAN's_area": {"ZBL": 3.2, "Kr–C": -1.5, "Molière": 10.5}, "nuclear_stopping": {"V on In": {"energy_in_the_laboratory_eV": 144, "eV_Å²": {"r²SCAN": 275.0, "ZBL": 284.0}}, "In on V": {"energy_in_the_laboratory_eV": 325, "eV_Å²": {"r²SCAN": 619.0, "ZBL": 639.0}}}}, {"energy_eV": 300, "area_Å²": {"r²SCAN": 2.67, "LDA": 2.65, "PBE0": 2.67, "ωB97M-V": 2.68, "MP2": 2.66, "CCSD(T)": 2.68, "ZBL": 2.76, "Kr–C": 2.68, "Molière": 3.12}, "formulas'_errors_in_%_of_r²SCAN's_area": {"ZBL": 3.3, "Kr–C": 0.2, "Molière": 16.5}, "nuclear_stopping": {"V on In": {"energy_in_the_laboratory_eV": 433, "eV_Å²": {"r²SCAN": 493.0, "ZBL": 509.0}}, "In on V": {"energy_in_the_laboratory_eV": 976, "eV_Å²": {"r²SCAN": 1110.0, "ZBL": 1150.0}}}}, {"energy_eV": 1000, "area_Å²": {"r²SCAN": 1.42, "LDA": 1.41, "PBE0": 1.41, "ωB97M-V": 1.42, "MP2": 1.42, "CCSD(T)": 1.42, "ZBL": 1.45, "Kr–C": 1.42, "Molière": 1.68}, "formulas'_errors_in_%_of_r²SCAN's_area": {"ZBL": 2.5, "Kr–C": 0.1, "Molière": 18.8}, "nuclear_stopping": {"V on In": {"energy_in_the_laboratory_eV": 1444, "eV_Å²": {"r²SCAN": 870.0, "ZBL": 892.0}}, "In on V": {"energy_in_the_laboratory_eV": 3254, "eV_Å²": {"r²SCAN": 1960.0, "ZBL": 2010.0}}}}, {"energy_eV": 3000, "area_Å²": {"r²SCAN": 0.738, "LDA": 0.736, "PBE0": 0.738, "ωB97M-V": 0.738, "MP2": 0.739, "CCSD(T)": 0.739, "ZBL": 0.734, "Kr–C": 0.721, "Molière": 0.834}, "formulas'_errors_in_%_of_r²SCAN's_area": {"ZBL": -0.5, "Kr–C": -2.3, "Molière": 13.0}, "nuclear_stopping": {"V on In": {"energy_in_the_laboratory_eV": 4331, "eV_Å²": {"r²SCAN": 1360.0, "ZBL": 1350.0}}, "In on V": {"energy_in_the_laboratory_eV": 9762, "eV_Å²": {"r²SCAN": 3070.0, "ZBL": 3050.0}}}}]}, "electronic_states": {"about": "In r²SCAN. The screening is the energy as a share of the bare nuclei's repulsion. The spin is the excess of electrons with one spin over those with the other, or 2S. Where S² is well over S(S + 1), the determinant mixes several spin states, and its spin needn't be the true ground state's. Other methods' spins are given where their lowest configuration's differs. A dipole is positive if the second atom's end is. The next configuration's energy is over the lowest's, and is given only where one that was run lies within 1 eV. It has to differ in its numbers of σ, π, δ or φ electrons, or of doubly filled orbitals.", "values": [{"distance_Å": 0.25, "screening": 0.177, "electrons": "28 σ, 29 π, 12 δ, 3 φ", "spin": 2, "S²": 2.01, "highest_filled_level_eV": -2.52, "dipole_D": -0.12, "starts_tried": 25}, {"distance_Å": 0.3, "screening": 0.137, "electrons": "30 σ, 30 π, 12 δ", "spin": 2, "S²": 2.01, "highest_filled_level_eV": -4.79, "dipole_D": 1.69, "starts_tried": 13}, {"distance_Å": 0.35, "screening": 0.107, "electrons": "29 σ, 31 π, 12 δ", "spin": 2, "S²": 2.01, "highest_filled_level_eV": -4.47, "dipole_D": 1.53, "next_configuration_eV": 0.56, "starts_tried": 14}, {"distance_Å": 0.4, "screening": 0.0859, "electrons": "29 σ, 31 π, 12 δ", "spin": 2, "S²": 2.01, "highest_filled_level_eV": -4.94, "dipole_D": 1.49, "spin_in_other_methods": {"ωB97M-V": 0}, "next_configuration_eV": 0.27, "starts_tried": 12}, {"distance_Å": 0.45, "screening": 0.0698, "electrons": "29 σ, 31 π, 12 δ", "spin": 2, "S²": 2.01, "highest_filled_level_eV": -4.85, "dipole_D": 1.19, "spin_in_other_methods": {"LDA": 0, "PBE0": 0, "ωB97M-V": 0, "MP2": 0, "CCSD(T)": 0}, "next_configuration_eV": 0.08, "starts_tried": 13}, {"distance_Å": 0.5, "screening": 0.0576, "electrons": "30 σ, 30 π, 12 δ", "spin": 4, "S²": 6.0, "highest_filled_level_eV": -4.3, "dipole_D": 0.25, "next_configuration_eV": 0.32, "starts_tried": 15}, {"distance_Å": 0.6, "screening": 0.0383, "electrons": "30 σ, 30 π, 12 δ", "spin": 2, "S²": 2.02, "highest_filled_level_eV": -3.88, "dipole_D": -3.43, "starts_tried": 22}, {"distance_Å": 0.7, "screening": 0.0254, "electrons": "30 σ, 30 π, 12 δ", "spin": 2, "S²": 2.02, "highest_filled_level_eV": -3.76, "dipole_D": -2.69, "starts_tried": 22}, {"distance_Å": 0.8, "screening": 0.0175, "electrons": "30 σ, 30 π, 12 δ", "spin": 2, "S²": 2.02, "highest_filled_level_eV": -3.03, "dipole_D": -2.36, "next_configuration_eV": 0.9, "starts_tried": 17}, {"distance_Å": 0.9, "screening": 0.0125, "electrons": "30 σ, 30 π, 12 δ", "spin": 2, "S²": 2.02, "highest_filled_level_eV": -2.94, "dipole_D": -2.61, "spin_in_other_methods": {"Hartree–Fock": 4}, "next_configuration_eV": 0.55, "starts_tried": 17}, {"distance_Å": 1.0, "screening": 0.00919, "electrons": "30 σ, 30 π, 12 δ", "spin": 2, "S²": 2.02, "highest_filled_level_eV": -3.02, "dipole_D": -3.19, "spin_in_other_methods": {"Hartree–Fock": 4}, "next_configuration_eV": 0.47, "starts_tried": 19}, {"distance_Å": 1.1, "screening": 0.00679, "electrons": "31 σ, 30 π, 11 δ", "spin": 4, "S²": 6.01, "highest_filled_level_eV": -4.25, "dipole_D": -0.77, "spin_in_other_methods": {"LDA": 2, "PBE0": 2, "ωB97M-V": 2, "MP2": 2, "CCSD(T)": 2}, "next_configuration_eV": 0.18, "starts_tried": 26}, {"distance_Å": 1.2, "screening": 0.00499, "electrons": "31 σ, 31 π, 10 δ", "spin": 6, "S²": 12.01, "highest_filled_level_eV": -4.43, "dipole_D": -0.72, "spin_in_other_methods": {"LDA": 2, "PBE0": 2, "ωB97M-V": 2}, "next_configuration_eV": 0.06, "starts_tried": 24}, {"distance_Å": 1.3, "screening": 0.00359, "electrons": "31 σ, 31 π, 10 δ", "spin": 4, "S²": 6.44, "highest_filled_level_eV": -4.12, "dipole_D": -2.16, "spin_in_other_methods": {"PBE0": 2, "ωB97M-V": 2, "Hartree–Fock": 6, "MP2": 0, "CCSD(T)": 2}, "next_configuration_eV": 0.11, "starts_tried": 23}, {"distance_Å": 1.4, "screening": 0.00257, "electrons": "31 σ, 31 π, 10 δ", "spin": 4, "S²": 6.38, "highest_filled_level_eV": -3.85, "dipole_D": -2.43, "spin_in_other_methods": {"ωB97M-V": 2, "Hartree–Fock": 6, "MP2": 0}, "next_configuration_eV": 0.27, "starts_tried": 20}, {"distance_Å": 1.5, "screening": 0.00183, "electrons": "31 σ, 31 π, 10 δ", "spin": 4, "S²": 6.35, "highest_filled_level_eV": -3.64, "dipole_D": -2.52, "spin_in_other_methods": {"Hartree–Fock": 6, "MP2": 6}, "next_configuration_eV": 0.39, "starts_tried": 24}, {"distance_Å": 1.6, "screening": 0.0013, "electrons": "31 σ, 31 π, 10 δ", "spin": 4, "S²": 6.35, "highest_filled_level_eV": -3.52, "dipole_D": -2.37, "spin_in_other_methods": {"PBE0": 6, "Hartree–Fock": 6, "MP2": 6}, "next_configuration_eV": 0.02, "starts_tried": 22}, {"distance_Å": 1.8, "screening": 0.000573, "electrons": "32 σ, 30 π, 10 δ", "spin": 6, "S²": 12.0, "highest_filled_level_eV": -3.9, "dipole_D": -0.87, "next_configuration_eV": 0.42, "starts_tried": 18}, {"distance_Å": 2.0, "screening": 0.000161, "electrons": "32 σ, 30 π, 10 δ", "spin": 6, "S²": 12.01, "highest_filled_level_eV": -3.59, "dipole_D": -1.36, "next_configuration_eV": 0.46, "starts_tried": 18}, {"distance_Å": 2.2, "screening": -6.77e-05, "electrons": "32 σ, 30 π, 10 δ", "spin": 6, "S²": 12.01, "highest_filled_level_eV": -3.44, "dipole_D": -1.66, "next_configuration_eV": 0.52, "starts_tried": 20}, {"distance_Å": 2.4, "screening": -0.000185, "electrons": "32 σ, 30 π, 10 δ", "spin": 6, "S²": 12.01, "highest_filled_level_eV": -3.35, "dipole_D": -1.81, "spin_in_other_methods": {"ωB97M-V": 4, "MP2": 4, "CCSD(T)": 4}, "next_configuration_eV": 0.51, "starts_tried": 18}]}, "convergence_with_the_basis": [{"distance_Å": 0.4, "r²SCAN_eV": {"double_zeta": 3525.8, "triple_zeta": 3484.3, "quadruple_zeta": 3478.5}, "triple_over_quadruple_in_%": 0.2}, {"distance_Å": 0.8, "r²SCAN_eV": {"double_zeta": 364.5, "triple_zeta": 355.0, "quadruple_zeta": 353.8}, "triple_over_quadruple_in_%": 0.4}, {"distance_Å": 1.4, "r²SCAN_eV": {"double_zeta": 30.04, "triple_zeta": 29.77, "quadruple_zeta": 29.73}, "triple_over_quadruple_in_%": 0.1}, {"distance_Å": 1.8, "r²SCAN_eV": {"double_zeta": 5.155, "triple_zeta": 5.168, "quadruple_zeta": 5.158}, "triple_over_quadruple_in_%": 0.2}], "against_VASP": {"about": "How close VASP's PAW files can come. These are other runs than those above: r²SCAN without spin and with Fermi smearing of 0.3 eV, for the pair and its atoms, so that both codes treat spin and occupations alike. The values are free energies. VASP had its PBE-made files, a cubic box of 11 Å and the stated cutoff. Its error is against PySCF with all electrons, and includes those of its frozen cores, its overlapping spheres, its cutoff and its box, and that of PySCF's basis. The box's reached 3.5% in tests with Cs, at 3 eV. VASP's error is given as a percentage only where the all-electron repulsion is over 3 eV. A null is a run that didn't converge or finish, as VASP's may not where its spheres overlap far.", "values": [{"distance_Å": 0.9, "all_electrons_eV": 223.9, "VASP_eV": {"V and In at 400 eV": 23.77, "V_pv and In_d at 400 eV": 129.3, "V_sv_GW and In_sv_GW at 900 eV": 287.3}, "error_in_%": {"V and In at 400 eV": -89.4, "V_pv and In_d at 400 eV": -42.3, "V_sv_GW and In_sv_GW at 900 eV": 28.3}}, {"distance_Å": 1.0, "all_electrons_eV": 146.9, "VASP_eV": {"V and In at 400 eV": 16.1, "V_pv and In_d at 400 eV": 81.0, "V_sv_GW and In_sv_GW at 900 eV": 171.6}, "error_in_%": {"V and In at 400 eV": -89.0, "V_pv and In_d at 400 eV": -44.9, "V_sv_GW and In_sv_GW at 900 eV": 16.8}}, {"distance_Å": 1.1, "all_electrons_eV": 98.03, "VASP_eV": {"V and In at 400 eV": 11.59, "V_pv and In_d at 400 eV": 54.09, "V_sv_GW and In_sv_GW at 900 eV": 105.3}, "error_in_%": {"V and In at 400 eV": -88.2, "V_pv and In_d at 400 eV": -44.8, "V_sv_GW and In_sv_GW at 900 eV": 7.4}}, {"distance_Å": 1.2, "all_electrons_eV": 65.58, "VASP_eV": {"V and In at 400 eV": 8.916, "V_pv and In_d at 400 eV": 38.74, "V_sv_GW and In_sv_GW at 900 eV": 67.05}, "error_in_%": {"V and In at 400 eV": -86.4, "V_pv and In_d at 400 eV": -40.9, "V_sv_GW and In_sv_GW at 900 eV": 2.2}}, {"distance_Å": 1.3, "all_electrons_eV": 43.57, "VASP_eV": {"V and In at 400 eV": 7.207, "V_pv and In_d at 400 eV": 29.04, "V_sv_GW and In_sv_GW at 900 eV": 43.73}, "error_in_%": {"V and In at 400 eV": -83.5, "V_pv and In_d at 400 eV": -33.4, "V_sv_GW and In_sv_GW at 900 eV": 0.4}}, {"distance_Å": 1.4, "all_electrons_eV": 28.68, "VASP_eV": {"V and In at 400 eV": 5.967, "V_pv and In_d at 400 eV": 21.95, "V_sv_GW and In_sv_GW at 900 eV": 28.67}, "error_in_%": {"V and In at 400 eV": -79.2, "V_pv and In_d at 400 eV": -23.5, "V_sv_GW and In_sv_GW at 900 eV": 0.0}}, {"distance_Å": 1.5, "all_electrons_eV": 18.66, "VASP_eV": {"V and In at 400 eV": 4.924, "V_pv and In_d at 400 eV": 16.18, "V_sv_GW and In_sv_GW at 900 eV": 18.68}, "error_in_%": {"V and In at 400 eV": -73.6, "V_pv and In_d at 400 eV": -13.3, "V_sv_GW and In_sv_GW at 900 eV": 0.1}}, {"distance_Å": 1.6, "all_electrons_eV": 11.94, "VASP_eV": {"V and In at 400 eV": 3.944, "V_pv and In_d at 400 eV": 11.3, "V_sv_GW and In_sv_GW at 900 eV": 11.96}, "error_in_%": {"V and In at 400 eV": -67.0, "V_pv and In_d at 400 eV": -5.3, "V_sv_GW and In_sv_GW at 900 eV": 0.2}}, {"distance_Å": 1.8, "all_electrons_eV": 4.339, "VASP_eV": {"V and In at 400 eV": 2.006, "V_pv and In_d at 400 eV": 4.459, "V_sv_GW and In_sv_GW at 900 eV": 4.341}, "error_in_%": {"V and In at 400 eV": -53.8, "V_pv and In_d at 400 eV": 2.8, "V_sv_GW and In_sv_GW at 900 eV": 0.0}}, {"distance_Å": 2.0, "all_electrons_eV": 0.84, "VASP_eV": {"V and In at 400 eV": 0.264, "V_pv and In_d at 400 eV": 0.923, "V_sv_GW and In_sv_GW at 900 eV": 0.84}}, {"distance_Å": 2.2, "all_electrons_eV": -0.745, "VASP_eV": {"V and In at 400 eV": -0.899, "V_pv and In_d at 400 eV": -0.702, "V_sv_GW and In_sv_GW at 900 eV": -0.74}}]}, "notes_on_the_results": {"doubts": ["At 1.6 Å a coupled-cluster amplitude is over 0.25, so one determinant describes the pair poorly, and MP2 and CCSD(T) are less sure there."]}, "run_times": ["a free atom's levels in PySCF, in r²SCAN and then Hartree–Fock, to choose its frozen core, 2 runs (1 atoms): 3 to 5 s each on 16 vCPUs (AMD EPYC).", "all-electron runs of a free atom in PySCF: a search of its configurations in r²SCAN, and then LDA, PBE0, ωB97M-V, Hartree–Fock, MP2 and CCSD(T), 2 runs (1 atoms): 30 to 179 s each on 16 vCPUs (AMD EPYC, Intel Xeon).", "all-electron runs of the pair at each distance in PySCF: a search of its configurations in r²SCAN, and then LDA, PBE0, ωB97M-V, Hartree–Fock, MP2 and CCSD(T) (2 atoms): 7,420 s on 32 vCPUs (AMD EPYC).", "a search of the pair's configurations, in all-electron Hartree–Fock in PySCF (2 atoms): 3,558 s on 16 vCPUs (AMD EPYC).", "all-electron runs of a free atom in PySCF, from each high-spin filling of its s and d orbitals: r²SCAN, LDA, PBE0, ωB97M-V, Hartree–Fock, MP2 and CCSD(T) (1 atoms): 87 s on 16 vCPUs (Intel Xeon).", "all-electron r²SCAN single points without spin in PySCF, of the pair and its atoms (2 atoms): 196 s on 16 vCPUs (AMD EPYC)."]}